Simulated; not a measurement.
{"formula": "CdNpF6", "space_group": "R-3", "property": "effective masses", "method": {"name": "r²SCAN without spin–orbit coupling or phonons, as the bare bands' conductivity masses, averaged over each edge's carriers at 300 K", "program": "The DFT code and BoltzTraP2 26.3.1"}, "notes": ["A carrier's mass is the harmonic mean over directions.", "The distance to the next band is the least at one k-point, among the states within 0.1 eV of the edge.", "A density-of-states mass is that of one band with both spins which would hold as many carriers.", "The moments are held in their order, which a real crystal may have lost at 300 K. Another order, even of nearly the same energy, can halve or double a heavy mass.", "Values are capped at 50 mₑ. A heavier mass is only rough, and the interpolation's noise can make it far too light.", "In reality an actinide's 5f bands are much changed by spin–orbit coupling and by correlation, which are left out, so the figures for any edge that is made of them are only a rough guide.", "Coordinates of k are in the reciprocal axes of the conventional cell.", "The remaining notes are on the crystal's structure and ground state.", "A partly filled 5f shell has several states in r²SCAN, and a calculation can end in one that is up to 0.1 eV per atom above the lowest, with another gap and another ranking of the magnetic orders.", "The ground state's moments on neptunium are the spins alone, without the orbital moments that spin–orbit coupling brings. The real moments on neptunium, and their order, may be quite different, or they may vanish.", "r²SCAN puts the filled 5f levels of neptunium too high and the empty ones too low, so the real gap may be much wider than r²SCAN's, as it was by 1.5 to 2 eV in our tests of three dioxides.", "With spin–orbit coupling a gap in r²SCAN is usually too narrow, so it needn't be nearer the real one than the gap without.", "r²SCAN can choose the wrong magnetic order, or give one to a crystal that really has none."], "caution": "Some of these results are doubtful; see the notes after them.", "values": {"electron_mass_mₑ": "over 50", "electron_masses_by_direction_mₑ": {"in the ab plane": "over 50", "along c": "over 50"}, "electron_density_of_states_mass_mₑ": 22, "effective_density_of_conduction_states_at_300_K_per_cm3": 2.5e+21, "conduction_bottom_at": "zone-boundary point k = (0, 0, 1.5)", "distance_to_the_next_conduction_band_of_its_spin_eV": 0.07, "distance_to_the_conduction_bottom_of_the_other_spin_eV": 0.27, "hole_mass_mₑ": "over 50", "hole_masses_by_direction_mₑ": {"in the ab plane": "over 50", "along c": "over 50"}, "hole_density_of_states_mass_mₑ": "over 50", "valence_top_at": "zone-boundary point k = (0.5, 0, 0.5)", "distance_to_the_next_valence_band_of_its_spin_eV": 0.0, "distance_to_the_valence_top_of_the_other_spin_eV": 2.73}, "structure": {"cell": {"a": 5.588, "c": 15.727}, "sites": [["Cd", "3a", 0, 0, 0], ["Np", "3b", 0, 0, 0.5], ["F", "18f", 0.0013, 0.3731, 0.2479]], "relaxed_in": "r²SCAN", "starting_structure": "a calculated one from the Alexandria database"}, "ground_state": {"method": "r²SCAN", "program": "dft", "energy_above_hull_meV_per_atom": 54, "magnetic_order": "ferromagnetic", "kind_of_order_is_decided_in_this_method": false}, "notes_on_the_results": {"notes": ["Electrons, whose edge lies at the zone-boundary point k = (0, 0, 1.5): 400 mₑ in the ab plane and 350 along c, with a harmonic mean of 380. Their density-of-states mass, that of one band with both spins which would hold as many carriers as all their valleys do, is 21.7 mₑ. At the edge's own wavevector, the next band of its spin lies 0.08 eV higher. Among the states within 0.1 eV of the edge, that vertical distance falls to about 0.07 eV. The other spin's edge lies about 0.27 eV higher.", "The valence band comes within 0.02 eV of its top at the zone-boundary point k = (0, 0, 1.5) too.", "Holes, whose edge lies at the zone-boundary point k = (0.5, 0, 0.5): 220 mₑ in the ab plane and 210 along c, with a harmonic mean of 210. Their band comes within 0.02 eV of that edge at the zone-boundary point k = (0, 0, 1.5), where the gap counts as direct. Their density-of-states mass, that of one band with both spins which would hold as many carriers as all their valleys do, is 52 mₑ. Two bands of one spin meet at the edge, to within 5 meV. The other spin's edge lies about 2.73 eV lower.", "HSE06 puts the conduction bottom at zone-boundary point k = (0.5, 0, 0.5), so the electrons' masses may differ from these.", "The gap of these bands, 2.06 eV, is well under HSE06's, 4.25, so their edges may be other states than the real ones, or have other shapes.", "The remaining notes are on the crystal's structure and ground state.", "The magnetic order is undecided, since the lowest states are too close to rank with confidence."], "on_the_method": {"known_error": "We have no test on magnets or on bands as narrow as its electrons' and holes', whose masses depend strongly on the functional, and whose real carriers often hop as small polarons."}}, "run_times": {"this_property": ["r²SCAN single point with band energies, 4 runs (8 atoms, 294 k-points, spin-polarised): from 2.0 min to 4.3 min (both of those: bands at 320 k-points) on 16 vCPUs (Intel Xeon), summing to 12 min.", "BoltzTraP2, band interpolation and Boltzmann transport (8 atoms, 8 bands, 261 irreducible k-points): 6 s on 4 vCPUs (AMD EPYC).", "Together these used 3.2 vCPU-hours."]}}